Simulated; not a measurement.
{"molecule": "Ta(vinyl)F4", "what": "How tetrafluoro(vinyl)tantalum ionises, takes up an electron and breaks into ions, in the gas", "formula": "C2H3F4Ta", "ligands": {"vinyl": "vinyl"}, "about": "Each species is calculated as one molecule in vacuum, in its lowest form found. Molecules are chosen to fill series, and some have never been made.", "series": ["The ions of TaF4X, in the gas", "Ions by the loss of X from TaF4X, in the gas", "Ions by the loss of F from TaF4X, in the gas"], "method": {"program": "PySCF 2.15.1, with density fitting. Our own code converges most of its orbitals, by direct minimisation, moves the atoms, and does some of its sums in a faster order.", "structures": "Relaxed in ωB97X-D3(BJ) and def2-TZVP (def2-SVP on C and H past 12 atoms), with core potentials beyond Kr, and with diffuse s and p functions for an anion. Differences of its forces gave the harmonic vibrations. Hirshfeld's charges and spins rest on spherical, spin-restricted Hartree–Fock atoms in their ground configurations, with fractional fillings.", "search": "A neutral's shapes, conformers and spins were searched with the learned potential OrbMol-v2, and then with DFT. Each ion was relaxed in its likely spins, first in def2-SVP, from the neutral's structure, from forms that the potential proposed and, with up to 8 atoms, from stretched and bent ones. It's the lowest form that any start reached, even if its bonds changed. Other isomers weren't searched for, and may lie lower. For Ta(vinyl)F3⁺, a low form with other bonds that the search had passed over was then tried in ωB97M-V. Whatever its spin, such a further form is given only if, with the shared terms, it's over 0.05 eV below the first in ωB97M-V, and below it in another functional too.", "energies": "Differences of single points on those structures, with all electrons and scalar relativity (X2C), in x2c-TZVPPall with diffuse s, p and d functions (on H, x2c-TZVPall with a diffuse s). Each electronic state is the lowest found in ωB97X-D3(BJ), and the other methods start from it. Open shells are unrestricted, and so is a singlet where that was found to lower it. The main method is ωB97M-V, whose VV10 term is added after convergence, and B2GP-PLYP is a double hybrid. Each species has the spin that is lowest in ωB97M-V, unless all three other functionals put another lower. PBE0, and r²SCAN more so, tend to spread a hole or an extra electron too widely, which makes such ions too stable. An anion counts only if it holds its electron, in ωB97M-V and at its own structure, since the energy of one that doesn't depends on the basis.", "CCSD(T)": "On BHandHLYP's determinant of the same state, in x2c-QZVPPall with diffuse s to f functions (on H, x2c-TZVPPall with diffuse s and p). The empty orbitals are cut to the natural ones with fillings over about 10⁻⁴, and MP2 adds the rest. The valence is correlated, with the outer core of groups 1 to 12 and the filled d shell of groups 13 and 14. It isn't extrapolated to a complete basis.", "shared_terms": "Every method's value includes the same spin–orbit shift, from two-component X2C with Boettger's screening, in a split-valence basis, with 30% exact and 70% non-collinear Slater exchange, whose spin part is scaled where a transition metal's spin would otherwise change. In tests that scaling itself lowered a state by up to 0.14 eV (2% of an ionisation energy), and which states had it isn't recorded. The shift can also miss much of a degenerate level's lowering, which matters most in small radicals of heavy metals. Adiabatic values and thresholds are for 0 K, with the same unscaled zero-point energies. Vertical ones have none. An affinity is positive where the anion lies below the neutral.", "neutrals_whose_search_was_refined_in_PBE0-D3(BJ)_in_dft": ["Ta(vinyl)F4", "TaF4", "C2H3"]}, "checks_against_measurements": ["On 24 measured vertical ionisation energies of transition metals' compounds (d⁰ and d¹⁰ halides and oxides, metallocenes and two carbonyls), ωB97M-V is off by a mean of 0.22 eV (2.3%), which passes the limit of 5% that was set beforehand, as do its trends. It had no case like this one, so this counts as unchecked.", "On 23 measured adiabatic ionisation energies of transition metals' compounds (small oxides, carbonyls, Cp compounds and three monofluorides), ωB97M-V is off by a mean of 0.22 eV (2.9%), which passes the limit of 5% that was set beforehand, as do its trends. It had no case like this one, so this counts as unchecked.", "On 36 measured adiabatic electron affinities of transition metals' compounds (mostly oxides and carbonyls, with only two halides), ωB97M-V is off by a mean of 0.20 eV (9.8%), which passes the limit of 12% that was set beforehand, as do its trends. It had no case like this one, so this counts as unchecked.", "On 14 measured vertical detachment energies (two thirds of them of metal halides' closed-shell anions), ωB97M-V is off by a mean of 0.13 eV (2.7%), but that is too few to judge. It gave no value for 1 more. Its mean signed error is -2.0%, and its largest is 0.22 eV. Its differences between related molecules are 17% off, and 5 of the 5 that are clearly not zero have the right sign. The other methods' mean errors are PBE0-D3(BJ) 11.1% on 14, r²SCAN-D4 15.0% on 14, B2GP-PLYP-D3(BJ) 5.4% on 14, CCSD(T) 1.2% on 14.", "On 16 measured thresholds of dissociative ionisation (of halomethanes, three hydrides and three carbonyls), ωB97M-V is off by a mean of 0.25 eV (2.1%), which passes the limit of 3% that was set beforehand, as do its trends. It had no case like this one, so this counts as unchecked.", "Vertical affinities and the other thresholds have no check of their own."], "check_of_the_search": "120 of these molecules, of up to 25 atoms, were drawn at random and calculated again from other starts, with twice the search. Of 63 main-group ones, 59 kept their ionisation energies and adiabatic affinity within 0.05 eV (about 0.5% of an ionisation energy), and in 1 a value changed by over 0.2 eV or only one search found the ion. Of 57 with a transition metal, 54 kept their ionisation energies and adiabatic affinity within 0.05 eV (about 0.5% of an ionisation energy), and in none a value changed by over 0.2 eV or only one search found the ion.", "check_in_a_second_code": "Psi4 1.11 repeated ωB97M-V's single points for 56 small molecules drawn at random, from its own first guess and with no search for the electronic state. Of 99 adiabatic ionisation energies and affinities, 88 agree within 0.02 eV (about 0.2% of an ionisation energy, or 1% of an affinity), and 9 differ by over 0.1 eV. In 8 of those Psi4's total energies are the higher, as they would be if it stopped in a higher state. The median difference is 0.3 meV. ", "ionisation": {"vertical_ionisation_energy": {"eV": {"ωB97M-V": 11.11, "PBE0-D3(BJ)": 11.1, "r²SCAN-D4": 11.04, "B2GP-PLYP-D3(BJ)": 11.17, "CCSD(T)": 11.34}, "agreement": "They agree on its sign, and span 0.30 eV (3% of ωB97M-V's).", "of_which_eV": {"spin–orbit": 0.0}}, "adiabatic_ionisation_energy": {"eV": {"ωB97M-V": 9.77, "PBE0-D3(BJ)": 9.67, "r²SCAN-D4": 9.55, "B2GP-PLYP-D3(BJ)": 9.81, "CCSD(T)": 9.88}, "agreement": "They agree on its sign, and span 0.33 eV (3% of ωB97M-V's).", "of_which_eV": {"zero-point": -0.07, "spin–orbit": -0.01}}, "the_ion's_relaxation_from_the_neutral's_structure_in_ωB97M-V_eV": -1.25, "the_orbital_that_is_emptied_in_ωB97M-V": {"percent_on": {"C 2p": 90, "beyond the free atoms' filled and partly filled shells": 4}, "rms_radius_Å": 1.4, "without_that_electron_it_is_a": "doublet"}}, "attachment": {"vertical_electron_affinity": {"eV": {"ωB97M-V": 0.62, "PBE0-D3(BJ)": 0.72, "r²SCAN-D4": 0.72, "B2GP-PLYP-D3(BJ)": 0.57, "CCSD(T)": 0.61}, "agreement": "They agree on its sign, and span 0.15 eV (24% of ωB97M-V's).", "of_which_eV": {"spin–orbit": 0.04}}, "adiabatic_electron_affinity": {"eV": {"ωB97M-V": 1.23, "PBE0-D3(BJ)": 1.28, "r²SCAN-D4": 1.27, "B2GP-PLYP-D3(BJ)": 1.15, "CCSD(T)": 1.23}, "agreement": "They agree on its sign, and span 0.13 eV (11% of ωB97M-V's).", "of_which_eV": {"zero-point": 0.11, "spin–orbit": 0.0}}, "anion's_vertical_detachment_energy": {"eV": {"ωB97M-V": 1.73, "PBE0-D3(BJ)": 1.78, "r²SCAN-D4": 1.72, "B2GP-PLYP-D3(BJ)": 1.62, "CCSD(T)": 1.69}, "agreement": "They agree on its sign, and span 0.16 eV (9% of ωB97M-V's).", "of_which_eV": {"spin–orbit": 0.02}}, "the_ion's_relaxation_from_the_neutral's_structure_in_ωB97M-V_eV": -0.54, "the_extra_electron's_orbital_in_the_relaxed_anion_in_ωB97M-V": {"percent_on": {"Ta 5d": 49, "C 2p": 34, "F 2p": 10, "beyond the free atoms' filled and partly filled shells": 7}, "rms_radius_Å": 1.9, "without_that_electron_it_is_a": "singlet"}}, "breaking": {"a_threshold_is": "The least energy that an electron has to bring, for two parts at rest in their lowest forms. An ion can appear later than that, since no barrier or rate of breaking is calculated, and attachment happens only at the molecule's resonances, which aren't calculated either. A negative threshold means that the step gives out energy. To break a bond into neutrals or an ion pair, an electron usually has to excite the molecule first, which can take several eV more than the energy given. Only the breaks that are listed were calculated, and another, such as one within a ligand or the loss of H2 or HX, may need less.", "breaks": [{"parts": [{"species": "TaF4", "name": "tantalum tetrafluoride", "spins": {"TaF4": "doublet"}, "notes": ["Its ions weren't calculated here."]}, {"species": "C2H3", "name": "vinyl radical", "spins": {"C2H3": "doublet", "C2H3⁺": "singlet", "C2H3⁻": "singlet"}, "in_ωB97M-V_eV": {"adiabatic ionisation energy": 8.45, "adiabatic electron affinity": 0.7}}], "thresholds": [{"bond dissociation energy at 0 K": "Ta(vinyl)F4 → TaF4 + C2H3", "eV": {"ωB97M-V": 3.38, "PBE0-D3(BJ)": 3.32, "r²SCAN-D4": 3.27, "B2GP-PLYP-D3(BJ)": 3.48, "CCSD(T)": 3.39}, "agreement": "They agree on its sign, and span 0.21 eV (6% of ωB97M-V's).", "of_which_eV": {"zero-point": -0.17, "spin–orbit": 0.01}}, {"dissociative ionisation": "e⁻ + Ta(vinyl)F4 → TaF4 + C2H3⁺ + 2 e⁻", "eV": {"ωB97M-V": 11.83, "PBE0-D3(BJ)": 12.02, "r²SCAN-D4": 12.02, "B2GP-PLYP-D3(BJ)": 12.05, "CCSD(T)": 12.01}, "agreement": "They agree on its sign, and span 0.22 eV (2% of ωB97M-V's).", "of_which_eV": {"zero-point": -0.22, "spin–orbit": 0.01}, "dissociation_energy_of_Ta(vinyl)F4⁺_into_these_in_ωB97M-V_eV": 2.06}, {"dissociative attachment": "e⁻ + Ta(vinyl)F4 → TaF4 + C2H3⁻", "eV": {"ωB97M-V": 2.68, "PBE0-D3(BJ)": 2.8, "r²SCAN-D4": 2.81, "B2GP-PLYP-D3(BJ)": 2.88, "CCSD(T)": 2.72}, "agreement": "They agree on its sign, and span 0.20 eV (7% of ωB97M-V's).", "of_which_eV": {"zero-point": -0.19, "spin–orbit": 0.01}, "dissociation_energy_of_Ta(vinyl)F4⁻_into_these_in_ωB97M-V_eV": 3.91}]}, {"parts": [{"species": "Ta(vinyl)F3", "name": "trifluoro(vinyl)tantalum", "spins": {"Ta(vinyl)F3": "doublet", "Ta(vinyl)F3⁺": "singlet", "Ta(vinyl)F3⁻": "singlet"}, "in_ωB97M-V_eV": {"adiabatic ionisation energy": 6.92, "adiabatic electron affinity": 1.28}}, {"species": "F", "name": "fluorine atom", "spins": {"F": "doublet", "F⁺": "triplet", "F⁻": "singlet"}, "in_ωB97M-V_eV": {"adiabatic ionisation energy": 17.43, "adiabatic electron affinity": 3.34}}], "thresholds": [{"bond dissociation energy at 0 K": "Ta(vinyl)F4 → Ta(vinyl)F3 + F", "eV": {"ωB97M-V": 6.06, "PBE0-D3(BJ)": 5.94, "r²SCAN-D4": 6.15, "B2GP-PLYP-D3(BJ)": 6.14, "CCSD(T)": 6.12}, "agreement": "They agree on its sign, and span 0.21 eV (3% of ωB97M-V's).", "of_which_eV": {"zero-point": -0.1, "spin–orbit": -0.01}}, {"dissociative ionisation": "e⁻ + Ta(vinyl)F4 → Ta(vinyl)F3⁺ + F + 2 e⁻", "eV": {"ωB97M-V": 12.98, "PBE0-D3(BJ)": 12.8, "r²SCAN-D4": 12.96, "B2GP-PLYP-D3(BJ)": 12.95, "CCSD(T)": 13.04}, "agreement": "They agree on its sign, and span 0.24 eV (2% of ωB97M-V's).", "of_which_eV": {"zero-point": -0.07, "spin–orbit": -0.03}, "dissociation_energy_of_Ta(vinyl)F4⁺_into_these_in_ωB97M-V_eV": 3.21}, {"dissociative ionisation": "e⁻ + Ta(vinyl)F4 → Ta(vinyl)F3 + F⁺ + 2 e⁻", "eV": {"ωB97M-V": 23.49, "PBE0-D3(BJ)": 23.37, "r²SCAN-D4": 23.67, "B2GP-PLYP-D3(BJ)": 23.5, "CCSD(T)": 23.45}, "agreement": "They agree on its sign, and span 0.30 eV (1% of ωB97M-V's).", "of_which_eV": {"zero-point": -0.1, "spin–orbit": -0.01}, "dissociation_energy_of_Ta(vinyl)F4⁺_into_these_in_ωB97M-V_eV": 13.72}, {"dissociative attachment": "e⁻ + Ta(vinyl)F4 → Ta(vinyl)F3⁻ + F", "eV": {"ωB97M-V": 4.78, "PBE0-D3(BJ)": 4.89, "r²SCAN-D4": 5.16, "B2GP-PLYP-D3(BJ)": 4.88, "CCSD(T)": 4.73}, "agreement": "They agree on its sign, and span 0.43 eV (9% of ωB97M-V's).", "of_which_eV": {"zero-point": -0.12, "spin–orbit": -0.01}, "dissociation_energy_of_Ta(vinyl)F4⁻_into_these_in_ωB97M-V_eV": 6.01}, {"dissociative attachment": "e⁻ + Ta(vinyl)F4 → Ta(vinyl)F3 + F⁻", "eV": {"ωB97M-V": 2.72, "PBE0-D3(BJ)": 2.72, "r²SCAN-D4": 2.86, "B2GP-PLYP-D3(BJ)": 2.78, "CCSD(T)": 2.78}, "agreement": "They agree on its sign, and span 0.14 eV (5% of ωB97M-V's).", "of_which_eV": {"zero-point": -0.1, "spin–orbit": -0.01}, "dissociation_energy_of_Ta(vinyl)F4⁻_into_these_in_ωB97M-V_eV": 3.96}, {"ion pair": "e⁻ + Ta(vinyl)F4 → Ta(vinyl)F3⁺ + F⁻ + e⁻", "eV": {"ωB97M-V": 9.65, "PBE0-D3(BJ)": 9.58, "r²SCAN-D4": 9.67, "B2GP-PLYP-D3(BJ)": 9.6, "CCSD(T)": 9.7}, "agreement": "They agree on its sign, and span 0.12 eV (1% of ωB97M-V's).", "of_which_eV": {"zero-point": -0.07, "spin–orbit": -0.03}}]}], "notes": ["Some or all of the channels that give an ion of TaF4 are missing here, and they may need much less than those given."]}, "structures": [{"species": "Ta(vinyl)F4", "spin": "singlet", "in_ωB97X-D3(BJ)": {"parts": [{"part": "Ta", "count": 1, "Hirshfeld_charge_e": 0.94}, {"part": "vinyl", "count": 1, "distances_Å": {"Ta–C": 2.118}, "Hirshfeld_charge_e": -0.08}, {"part": "F", "count": 2, "distances_Å": {"Ta–F": 1.861}, "Hirshfeld_charge_e": -0.21}, {"part": "F", "count": 2, "distances_Å": {"Ta–F": 1.885}, "Hirshfeld_charge_e": -0.22}], "angles_degrees": {"C–Ta–F": [88, 89, 116], "F–Ta–F": [91, 129, 177]}, "zero_point_energy_eV": 1.394, "atoms_Å": "Ta 0.000 0.000 0.000; C -2.086 -1.935 1.130; C -1.909 -0.780 0.485; H -3.080 -2.308 1.366; H -1.250 -2.551 1.447; H -2.785 -0.204 0.190; F 0.679 -0.501 -1.659; F 0.789 -1.513 0.800; F 0.772 1.105 1.284; F -0.877 1.473 -0.777"}}, {"species": "Ta(vinyl)F4⁺", "spin": "doublet", "⟨S²⟩_in_ωB97M-V": 0.75, "starts_relaxed": {"by the learned potential": 27, "by DFT": 2}, "in_ωB97X-D3(BJ)": {"parts": [{"part": "Ta", "count": 1, "Hirshfeld_charge_e": 1.14, "Hirshfeld_spin": 0.09}, {"part": "vinyl", "count": 1, "distances_Å": {"Ta–C": 2.412}, "Hirshfeld_charge_e": 0.4, "Hirshfeld_spin": 0.88}, {"part": "F", "count": 4, "distances_Å": {"Ta–F": 1.824}, "Hirshfeld_charge_e": -0.13, "Hirshfeld_spin": 0.0}], "angles_degrees": {"C–Ta–F": [81, 82, 85, 176], "F–Ta–F": [96, 97, 99, 116, 119, 120]}, "zero_point_energy_eV": 1.324, "atoms_Å": "Ta 0.000 0.000 0.000; C -0.512 -2.166 2.339; C -1.072 -1.055 1.886; H 0.555 -2.258 2.538; H -1.117 -3.070 2.467; H -2.084 -0.672 2.025; F -0.879 -1.252 -0.993; F 1.507 -0.506 0.914; F 0.877 0.872 -1.345; F -0.998 1.416 0.577"}}, {"species": "Ta(vinyl)F4⁻", "spin": "doublet", "⟨S²⟩_in_ωB97M-V": 0.77, "starts_relaxed": {"by the learned potential": 27, "by DFT": 2}, "in_ωB97X-D3(BJ)": {"parts": [{"part": "Ta", "count": 1, "Hirshfeld_charge_e": 0.65, "Hirshfeld_spin": 0.54}, {"part": "vinyl", "count": 1, "distances_Å": {"Ta–C": 2.043}, "Hirshfeld_charge_e": -0.41, "Hirshfeld_spin": 0.36}, {"part": "F", "count": 2, "distances_Å": {"Ta–F": 1.975}, "Hirshfeld_charge_e": -0.34, "Hirshfeld_spin": 0.05}, {"part": "F", "count": 2, "distances_Å": {"Ta–F": 1.911}, "Hirshfeld_charge_e": -0.28, "Hirshfeld_spin": 0.0}], "angles_degrees": {"C–Ta–F": [102, 105], "F–Ta–F": [86, 87, 88, 150, 156]}, "zero_point_energy_eV": 1.282, "atoms_Å": "Ta 0.000 0.000 0.000; C -2.140 -1.923 1.231; C -1.804 -0.812 0.511; H -3.176 -2.210 1.406; H -1.382 -2.571 1.663; H -2.644 -0.225 0.117; F 0.266 -0.719 -1.820; F 1.304 -1.256 0.610; F 0.448 1.064 1.602; F -0.435 1.654 -0.861"}}], "run_times": ["ωB97X-D3(BJ) relaxations of a neutral species, with its vibrations, and its single points in four functionals and with spin–orbit coupling, and its ions at that structure, its Hartree–Fock orbitals and its dipole in small fields, in PySCF, 2 runs (9 to 10 atoms): 742 to 812 s each on 8 vCPUs (AMD EPYC).", "CCSD(T) in a quadruple-zeta basis, in PySCF, 6 runs (10 atoms): 712 to 3,586 s each on 32 vCPUs (AMD EPYC, Intel Xeon).", "search over the ions' shapes, conformers and spins, with the learned potential OrbMol-v2, 3 runs (5 to 10 atoms): 40 to 49 s each on 4 vCPUs (AMD EPYC, Intel Xeon).", "ωB97X-D3(BJ) relaxations of a cation, with its vibrations, and its single points in four functionals and with spin–orbit coupling, in PySCF, 2 runs (9 to 10 atoms): 506 to 1,303 s each on 8 vCPUs (AMD EPYC).", "ωB97X-D3(BJ) relaxations of an anion, with its vibrations, and its single points in four functionals and with spin–orbit coupling, in PySCF, 2 runs (9 to 10 atoms): 1,201 to 1,208 s each on 8 vCPUs (AMD EPYC).", "ωB97X-D3(BJ) relaxations of a neutral species, with its vibrations, and its single points in four functionals and with spin–orbit coupling, in PySCF (5 atoms): 269 s on 4 vCPUs (AMD EPYC).", "CCSD(T) in a quadruple-zeta basis, in PySCF, 7 runs (5 to 9 atoms): 318 to 2,552 s each on 16 vCPUs (AMD EPYC, Intel Xeon).", "ωB97X-D3(BJ) relaxations of a neutral species, with its vibrations, and its single points in four functionals and with spin–orbit coupling, and its ions at that structure, its Hartree–Fock orbitals and its dipole in small fields, in PySCF, 2 runs (1 to 5 atoms): 14 to 86 s each on 4 vCPUs (AMD EPYC).", "CCSD(T) in a quadruple-zeta basis, in PySCF, 6 runs (1 to 5 atoms): 7 to 20 s each on 4 vCPUs (AMD EPYC).", "ωB97X-D3(BJ) relaxations of a cation, with its vibrations, and its single points in four functionals and with spin–orbit coupling, in PySCF, 3 runs (1 to 9 atoms): 10 to 340 s each on 4 vCPUs (AMD EPYC).", "ωB97X-D3(BJ) relaxations of an anion, with its vibrations, and its single points in four functionals and with spin–orbit coupling, in PySCF, 2 runs (1 to 5 atoms): 13 to 56 s each on 4 vCPUs (AMD EPYC).", "search over shapes, conformers and spins, with the learned potential OrbMol-v2 (9 atoms): 24 s on 4 vCPUs (AMD EPYC)."]}